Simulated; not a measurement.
{"formula": "C6H14N4", "space_group": "C2/c", "property": "spin–orbit splittings at the band edges", "method": {"name": "r²SCAN with spin–orbit coupling", "program": "dft", "known_error": "In our tests on 11 semiconductors with no atom heavier than tellurium, r²SCAN's split-off energies were typically 5% under the measured ones (in Carrier and Wei, arXiv:cond-mat/0403409), while its gaps are usually too narrow, and its spin splittings have had only one test against measurement (Sakano et al., arXiv:1205.3005)."}, "notes": ["The bands, and so the gap, were made self-consistent with spin–orbit coupling, with no atom moved.", "The crystal has an inversion, which with time reversal keeps every level twofold, so no band's spins are split.", "Coordinates of k are in the reciprocal axes of the conventional cell.", "The remaining notes are on the crystal's structure and ground state.", "In a crystal of molecules, the gap in r²SCAN+rVV10 was typically 35 to 45% narrower than by G₀W₀ in our tests."], "structure": {"cell": {"a": 10.666, "b": 10.225, "c": 8.696, "beta": 124.83}, "sites": [["C", "8f", 0.1052, 0.1167, 0.4773], ["C", "8f", 0.1585, 0.4621, 0.2281], ["C", "8f", 0.1787, 0.1966, 0.7812], ["H", "8f", -0.004, 0.1615, 0.4309], ["H", "8f", 0.0846, 0.0176, 0.421], ["H", "8f", 0.059, 0.3974, 0.1667], ["H", "8f", 0.0726, 0.2526, 0.7017], ["H", "8f", 0.1573, 0.1731, 0.4198], ["H", "8f", 0.1453, 0.4809, 0.6134], ["H", "8f", 0.1615, 0.4724, 0.829], ["N", "8f", 0.2013, 0.1121, 0.6796], ["N", "8f", 0.2243, 0.293, 0.039]], "relaxed_in": "r²SCAN+rVV10", "starting_structure": "a measured one from the Crystallography Open Database"}, "values": {"r²SCAN_gap_without_the_coupling_eV": 3.35, "r²SCAN_gap_with_the_coupling_eV": 3.35, "valence_top_at": "Γ", "conduction_bottom_at": "zone-boundary point k = (0.5, 0.5, −0.5)", "valence_spin_splitting_meV": 0, "valence_spin_splitting_coefficient_α_eV_Å": 0, "conduction_spin_splitting_meV": 0, "conduction_spin_splitting_coefficient_α_eV_Å": 0}, "ground_state": {"method": "r²SCAN+rVV10", "program": "dft", "energy_above_hull_meV_per_atom": 200, "magnetic_order": "none"}, "notes_on_the_results": {"notes": ["Without the coupling, neither edge is a threefold level that lies clear of the other bands, so no split-off energy is given.", "The remaining notes are on the crystal's structure and ground state.", "Its volume ends 7% smaller and its cell's b ends 6% shorter than in the measured structure from which it began. The calculation leaves out thermal and zero-point expansion."]}, "run_times": {"this_property": ["r²SCAN single point (48 atoms, 3×3×3 k-mesh): 4 s on 16 vCPUs (AMD EPYC).", "r²SCAN single point (48 atoms, 100 k-points): 9 s on 16 vCPUs (AMD EPYC).", "r²SCAN single point with band energies, 2 runs (48 atoms, 3×3×3 k-mesh): 8 s (bands at 23 k-points) and 9 s (bands at 45 k-points) on 16 vCPUs (AMD EPYC).", "r²SCAN+SOC single point with band energies (48 atoms, 3×3×3 k-mesh, with a search for the band edges over many further k-points): 12 s on 16 vCPUs (AMD EPYC).", "Together these used 11 vCPU-minutes."]}}